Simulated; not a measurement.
{"formula": "Ba3LaB24", "space_group": "P4/mmm", "property": "electric field gradients and quadrupole couplings", "method": {"name": "r²SCAN", "program": "dft", "known_error": "In our tests on 74 crystals, 83 quadrupole couplings of various elements lay typically 10% from the measured ones, and within 25% four times in five, though small ones can be far off."}, "notes": ["The gradients are for atoms at rest. Vzz is the tensor's principal value of largest size. A coupling is the size of eQVzz/h, for the isotope's tabulated quadrupole moment Q (Stone, IAEA, INDC(NDS)-0833, 2021). A site's number counts its element's sites in the structure's order."], "caution": "Some of these results are doubtful; see the notes after them.", "values": {"sites": {"Ba1": {"Vzz_1e21_V_per_m2": -0.16, "asymmetry": 0.0, "isotope": "137Ba", "quadrupole_coupling_size_MHz": 0.906, "highest_NQR_line_MHz": 0.453}, "Ba2": {"Vzz_1e21_V_per_m2": 0.14, "asymmetry": 0.0, "isotope": "137Ba", "quadrupole_coupling_size_MHz": 0.811, "highest_NQR_line_MHz": 0.406}, "La": {"Vzz_1e21_V_per_m2": null}, "B1": {"Vzz_1e21_V_per_m2": -0.87, "asymmetry": 0.0, "Vzz_axis": "along c (towards a neighbouring B)", "isotope": "11B", "quadrupole_coupling_size_MHz": 0.855, "highest_NQR_line_MHz": 0.427}, "B2": {"Vzz_1e21_V_per_m2": -0.78, "asymmetry": 0.0, "Vzz_axis": "along c (towards a neighbouring B)", "isotope": "11B", "quadrupole_coupling_size_MHz": 0.767, "highest_NQR_line_MHz": 0.383}, "B3": {"Vzz_1e21_V_per_m2": -1.02, "asymmetry": 0.0, "Vzz_axis": "along c (towards a neighbouring B)", "isotope": "11B", "quadrupole_coupling_size_MHz": 1.0, "highest_NQR_line_MHz": 0.5}, "B4": {"Vzz_1e21_V_per_m2": -1.11, "asymmetry": 0.0, "Vzz_axis": "along c (towards a neighbouring B)", "isotope": "11B", "quadrupole_coupling_size_MHz": 1.09, "highest_NQR_line_MHz": 0.546}, "B5": {"Vzz_1e21_V_per_m2": -0.96, "asymmetry": 0.07, "Vzz_axis": "at right angles to c (towards a neighbouring B)", "isotope": "11B", "quadrupole_coupling_size_MHz": 0.941, "highest_NQR_line_MHz": 0.471}, "B6": {"Vzz_1e21_V_per_m2": -0.95, "asymmetry": 0.07, "Vzz_axis": "at right angles to c (towards a neighbouring B)", "isotope": "11B", "quadrupole_coupling_size_MHz": 0.931, "highest_NQR_line_MHz": 0.466}}}, "structure": {"cell": {"a": 4.233, "c": 16.953}, "sites": [["Ba", "1a", 0, 0, 0], ["Ba", "2g", 0, 0, 0.2503], ["La", "1b", 0, 0, 0.5], ["B", "2h", 0.5, 0.5, 0.0518], ["B", "2h", 0.5, 0.5, 0.1999], ["B", "2h", 0.5, 0.5, 0.3031], ["B", "2h", 0.5, 0.5, 0.4508], ["B", "8t", 0.2047, 0.5, 0.1259], ["B", "8t", 0.2031, 0.5, 0.3777]], "relaxed_in": "r²SCAN", "starting_structure": "a guess, made by putting other elements into another crystal's structure, and relaxing or resizing it with learned potentials"}, "ground_state": {"method": "r²SCAN", "program": "dft", "energy_above_hull_meV_per_atom": 0, "magnetic_order": "none"}, "notes_on_the_results": {"notes": ["In 10²¹ V/m², Vzz comes out as −0.22 (asymmetry 0.00) at La. That isn't given as a value, since it changes much with the k-points.", "By Löwdin's projections, B3's p orbital along the axis of Vzz holds 0.90 electrons, and the two across it 0.76 each on average; B4's p orbital along the axis of Vzz holds 0.92 electrons, and the two across it 0.78 each on average; B5's p orbital along the axis of Vzz holds 0.90 electrons, and the two across it 0.77 each on average. These counts move charge from anions to cations, so they compare only between sites with like neighbours, and to about 0.03 electron. In our tests an imbalance of under 0.2 electron followed the gradient poorly.", "At Ba1 and Ba2, a coarser mesh of k-points may change the gradient by up to a quarter, or by 0.04 × 10²¹ V/m² where it is small."]}, "run_times": {"this_property": ["r²SCAN single point with electric field gradients, 2 runs (28 atoms): 6 s (196 k-points) and 7 s (324 k-points) on 16 vCPUs (AMD EPYC).", "r²SCAN single point (28 atoms, 288 k-points): 11 s on 16 vCPUs (AMD EPYC).", "Together these used 6.4 vCPU-minutes."]}}